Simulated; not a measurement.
{"formula": "CrSnSe3", "space_group": "R-3", "property": "band gap", "method": {"name": "HSE06, without phonons or spin–orbit coupling, but for the values that name the coupling", "program": "dft", "known_error": "In our tests on 44 magnetic insulators of 3d metals, HSE06 missed the measured gap, mostly an edge of absorption, by 0.7 eV on average, and was usually too wide."}, "notes": ["The least direct gap is taken within one spin.", "HSE06's band edges were sought on its k-mesh, at points where the ground state's bands lie at or near their edges, and where its own levels pointed to a narrower gap. So a place that symmetry doesn't fix is usually taken from those bands, and is only rough.", "HSE06 can open a false gap in a magnetic chalcogenide, pnictide or intermetallic compound of V, Cr, Fe, Co or Ni that is really a metal, or make a real gap far too wide: in one of our tests three times the measured one.", "That is with the moments along c, and is only an estimate, since a magnet's band edges may be other states in the two methods.", "Coordinates of k are in the reciprocal axes of the conventional cell.", "The remaining notes are on the crystal's structure and ground state.", "r²SCAN+rVV10 can choose the wrong magnetic order, or give one to a crystal that really has none."], "caution": "The crystal's structure or ground state is in some doubt; see the notes after the results.", "values": {"band_gap_eV": 0.9, "gap_type": "indirect", "valence_top_at": "Γ", "conduction_bottom_at": "near k = (0.18, 0.23, 1.2)", "least_direct_gap_eV": 1.42, "least_direct_gap_at": "near k = (0.2, 0.16, 1.02)", "band_gap_with_spin_orbit_eV": 0.9}, "structure": {"cell": {"a": 6.547, "c": 19.295}, "sites": [["Cr", "6c", 0, 0, 0.1656], ["Sn", "6c", 0, 0, 0.4301], ["Se", "18f", 0.0039, 0.3922, 0.4165]], "relaxed_in": "r²SCAN+rVV10", "starting_structure": "a guess, made by putting other elements into a structure that a learned potential had relaxed, and scaling its cell"}, "ground_state": {"method": "r²SCAN+rVV10", "program": "dft", "energy_above_hull_meV_per_atom": 108, "band_gap_eV": 0.49, "band_gap_with_spin_orbit_eV": 0.49, "magnetic_order": "ferromagnetic"}, "notes_on_the_results": {"notes": ["Both edges belong to the majority spin.", "Spin–orbit coupling doesn't change the gap in r²SCAN+rVV10 on this structure, and so is taken not to change HSE06's.", "The remaining notes are on the crystal's structure and ground state.", "The gap depends on the magnetic order: on the k-points of the final runs in r²SCAN+rVV10, an order with opposed spins at +6.7 meV per Cr has a gap about 0.3 eV wider than the given order's."]}, "run_times": {"this_property": ["HSE06 single point with band energies, 2 runs (10 atoms, 50 k-points, bands at 4 k-points, spin-polarised): 59 to 83 s each on 16 vCPUs (AMD EPYC).", "PBEsol+U single point, 6 runs (10 atoms, 16 k-points, spin-polarised): 6 to 18 s each on 4 vCPUs (AMD EPYC), summing to 82 s.", "PBEsol+U search for the lowest filling of the orbitals (10 atoms, 16 k-points, spin-polarised, light settings): 1.8 min on 4 vCPUs (AMD EPYC).", "Together these used 50 vCPU-minutes."]}}